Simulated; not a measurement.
{"material": "amorphous Ge₂₅Se₇₀S₅", "family": "selector and phase-change alloys", "design": {"base": "Se", "second": "Ge", "second_percent": 25, "third": "S", "third_percent": 5, "fourth": null, "fourth_percent": 0}, "nominal_atomic_percent": {"Ge": 25.0, "S": 5.0, "Se": 70.0}, "method": "One cell of this glass, which learned potentials quenched from the melt and DFT then relaxed. One cell's values scatter about the glass's. The melts were cooled under a load, which was chosen to bring six trial glasses near their measured densities. So fast a quench leaves more disorder than a real glass has, and the composition may really crystallise or unmix. VASP then calculated the cells in r²SCAN+rVV10 at one k-point, without spin. A learned potential proposes how the ions follow a strain or a field, and directions in which it slides are pinned. That can leave one cell's modulus a fifth too high. The moduli are Voigt's averages, an upper bound. Neighbours are counted within 0.4 Å of the sum of their covalent radii but not across four-membered rings, and their means are over the atoms. The mean bond length averages each kind of bond's median. The formation energy is from the elements' crystals and molecules, with no correction. The electrons' responses are plain r²SCAN's. The spectrum is of independent electrons on a finer mesh, with the empty bands raised by HSE06's shift. Tauc's line is fitted where α is 100,000 to 400,000 per cm. The index is at 1550 nm, from that spectrum alone. The index leaves out the defects' absorption, below the Tauc gap or under 0.25 eV in r²SCAN. A nearly gapless cell's index can be a fifth from the others'.", "check_against_measurements": {"summary": "Against measurements on chalcogenide films and glasses, this method's mean error, and its root-mean-square error in a change, were: density 3% low and 4% (32 cases, and 1 with no value); Young's modulus 14% low and 20% (32 cases); index 7% high and 11% (18 cases); dielectric constant κ 4% high and 24% (8 cases, and 2 with no value); Tauc gap 22% low and 29% (27 cases). Over amorphous materials of all sorts, they were 1% high and 2% for 50 bond lengths, and 1% high and 13% for 53 coordination numbers. Between like materials the Tauc gap did no better than predicting no change. There were too few cases to judge dielectric constant κ. No formation energy or thermal conductivity was compared.", "properties": {"density": {"bar": "met", "least_change_taken_as_resolved": "10%"}, "Young's modulus": {"bar": "missed, with an error in a change of 20%, against a bar of 13% and 44% for predicting no change", "least_change_taken_as_resolved": "22%"}, "refractive index": {"bar": "missed, with an error in a change of 11%, against a bar of 3.5% and 22% for predicting no change", "least_change_taken_as_resolved": "13%"}, "mean bond length": {"bar": "missed, with an error in a change of 2.7% among films, against a bar of 2% and 22% for predicting no change", "least_change_taken_as_resolved": "4%"}, "mean coordination number": {"bar": "missed, with an error in a change of 13% (15% among films), against a bar of 10% and 69% for predicting no change", "least_change_taken_as_resolved": "17%"}}, "failed": {"Tauc gap, between like materials": "an error in a change of 29%, against a bar of 9% and 24% for predicting no change"}}, "atoms_in_the_cell": {"Ge": 25, "S": 5, "Se": 70}, "density_g_per_cm3": 3.979, "youngs_modulus_gpa": 12.598, "mean_coordination": 2.5, "mean_bond_length_angstrom": 2.368, "formation_energy_ev_per_atom": -0.151, "bulk_modulus_gpa": 9.826, "shear_modulus_gpa": 4.897, "failures": [], "structure_from_the_learned_potential": {"cubic_cell_side_angstrom": 14.669, "positions_angstrom": {"Ge": [[10.688, 8.082, 3.404], [7.607, 7.098, 13.195], [9.279, 6.997, 6.554], [3.989, 4.066, 4.644], [9.986, 13.633, 12.288], [12.963, 13.892, 14.404], [13.854, 2.671, 14.664], [4.329, 10.716, 11.676], [14.262, 13.006, 5.867], [8.343, 5.989, 1.677], [1.794, 3.438, 1.895], [4.459, 11.547, 0.682], [4.619, 2.47, 11.445], [12.869, 10.555, 4.691], [13.762, 5.887, 9.531], [7.74, 1.219, 11.686], [14.623, 8.748, 9.852], [5.174, 7.978, 10.499], [5.007, 11.608, 4.171], [8.322, 14.457, 4.773], [10.223, 3.535, 6.544], [5.751, 0.98, 5.852], [2.186, 3.32, 13.009], [0.908, 11.636, 10.248], [1.084, 12.572, 0.093]], "S": [[8.501, 0.121, 13.469], [0.79, 6.836, 10.649], [6.611, 3.007, 12.315], [10.349, 5.982, 2.74], [0.82, 1.617, 1.068]], "Se": [[3.098, 13.475, 0.952], [2.736, 4.747, 0.155], [14.435, 4.015, 8.16], [14.298, 13.492, 9.49], [4.242, 6.815, 8.642], [11.146, 0.349, 10.717], [6.674, 6.278, 11.174], [9.682, 2.212, 10.717], [2.897, 12.547, 11.181], [3.244, 4.363, 11.138], [1.345, 10.104, 8.501], [11.307, 12.343, 13.726], [8.435, 4.022, 8.078], [11.224, 11.475, 3.192], [0.947, 13.935, 7.618], [14.076, 10.328, 11.55], [0.053, 4.617, 3.007], [6.276, 11.742, 2.162], [9.418, 10.416, 7.969], [6.384, 0.584, 3.623], [11.012, 7.826, 12.366], [5.174, 3.209, 6.495], [3.365, 1.257, 13.023], [5.855, 7.67, 0.006], [8.913, 5.359, 14.127], [12.895, 7.853, 8.525], [5.754, 11.547, 13.369], [3.937, 14.194, 6.498], [8.525, 12.065, 4.74], [0.45, 11.288, 4.439], [3.281, 2.262, 3.309], [2.225, 5.395, 5.566], [7.307, 8.125, 1.806], [12.402, 11.745, 6.699], [3.899, 9.462, 4.128], [9.03, 8.972, 12.699], [12.144, 4.828, 10.984], [2.982, 9.734, 1.178], [8.929, 8.66, 4.868], [7.544, 5.391, 6.366], [13.954, 12.84, 1.613], [5.89, 10.171, 9.957], [12.779, 8.195, 4.562], [3.339, 13.347, 4.411], [0.195, 13.855, 12.966], [8.674, 12.022, 11.172], [10.222, 0.92, 3.934], [5.312, 8.2, 5.48], [6.703, 4.314, 2.168], [10.485, 11.106, 9.884], [8.569, 8.255, 8.476], [6.543, 11.74, 5.97], [1.444, 10.282, 14.14], [14.576, 3.02, 12.426], [7.773, 0.481, 6.976], [11.31, 5.71, 6.475], [13.47, 1.966, 5.842], [10.809, 9.728, 1.687], [11.645, 1.81, 7.363], [3.79, 8.603, 7.266], [3.461, 8.554, 12.08], [5.044, 1.375, 9.393], [5.221, 5.694, 3.405], [13.456, 4.785, 1.009], [2.007, 4.306, 7.7], [6.372, 14.39, 10.421], [10.367, 6.258, 10.651], [9.324, 3.026, 4.357], [13.608, 0.135, 4.413], [11.919, 1.324, 0.063]]}}, "structure_relaxed_by_dft": {"cubic_cell_side_angstrom": 14.63, "positions_angstrom": {"Ge": [[10.59, 8.088, 3.403], [7.614, 7.103, 13.163], [9.235, 6.977, 6.583], [3.982, 4.043, 4.664], [9.948, 13.575, 12.239], [12.916, 13.845, 14.354], [13.834, 2.664, 14.612], [4.337, 10.73, 11.644], [14.252, 13.002, 5.85], [8.278, 5.943, 1.683], [1.806, 3.427, 1.917], [4.491, 11.527, 0.684], [4.63, 2.459, 11.399], [12.834, 10.561, 4.662], [13.707, 5.874, 9.529], [7.75, 1.205, 11.585], [14.546, 8.757, 9.833], [5.172, 7.991, 10.438], [4.991, 11.569, 4.151], [8.323, 14.353, 4.813], [10.168, 3.505, 6.5], [5.748, 0.952, 5.894], [2.219, 3.332, 12.993], [0.871, 11.668, 10.245], [1.098, 12.541, 0.083]], "S": [[8.455, 0.111, 13.401], [0.785, 6.848, 10.624], [6.656, 3.028, 12.177], [10.302, 5.973, 2.746], [0.839, 1.601, 1.057]], "Se": [[3.096, 13.438, 0.984], [2.746, 4.752, 0.187], [14.378, 4.013, 8.148], [14.265, 13.557, 9.477], [4.099, 6.837, 8.652], [11.142, 0.273, 10.646], [6.737, 6.339, 11.078], [9.719, 2.166, 10.644], [2.876, 12.559, 11.182], [3.282, 4.384, 11.125], [1.278, 10.153, 8.476], [11.254, 12.289, 13.707], [8.393, 3.959, 8.059], [11.156, 11.494, 3.2], [0.96, 13.943, 7.602], [14.0, 10.338, 11.538], [0.041, 4.606, 2.999], [6.312, 11.703, 2.168], [9.445, 10.43, 7.921], [6.385, 0.541, 3.666], [10.994, 7.654, 12.253], [5.123, 3.172, 6.538], [3.422, 1.278, 13.046], [5.836, 7.738, 14.602], [8.874, 5.32, 14.098], [12.787, 7.842, 8.553], [5.772, 11.587, 13.321], [3.926, 14.114, 6.503], [8.489, 11.943, 4.801], [0.475, 11.259, 4.433], [3.282, 2.229, 3.32], [2.166, 5.344, 5.533], [7.278, 8.093, 1.81], [12.356, 11.794, 6.667], [3.912, 9.394, 4.04], [9.094, 8.92, 12.657], [12.102, 4.742, 10.94], [3.017, 9.707, 1.148], [8.824, 8.619, 4.882], [7.477, 5.394, 6.41], [13.917, 12.788, 1.599], [5.844, 10.195, 9.872], [12.689, 8.205, 4.558], [3.336, 13.341, 4.38], [0.186, 13.827, 12.913], [8.66, 11.947, 11.122], [10.216, 0.869, 3.951], [5.271, 8.159, 5.468], [6.619, 4.27, 2.12], [10.5, 11.031, 9.885], [8.57, 8.289, 8.482], [6.469, 11.687, 5.997], [1.444, 10.261, 14.084], [14.58, 3.024, 12.377], [7.785, 0.434, 7.015], [11.265, 5.676, 6.444], [13.483, 1.986, 5.852], [10.706, 9.757, 1.697], [11.618, 1.783, 7.309], [3.725, 8.612, 7.23], [3.515, 8.554, 12.078], [4.942, 1.274, 9.372], [5.224, 5.681, 3.452], [13.501, 4.811, 0.95], [1.999, 4.254, 7.676], [6.359, 14.309, 10.38], [10.282, 6.105, 10.532], [9.296, 2.98, 4.313], [13.646, 0.18, 4.375], [11.88, 1.331, 0.024]]}}, "run_times": ["melt and quench on a learned NEP in LAMMPS, and an anneal on PET-MAD-S 1.6, 6 runs (100 atoms): 1,013 to 1,181 s each on 4 vCPUs (AMD EPYC).", "r²SCAN+rVV10 relaxation in VASP, 6 runs (100 atoms): 610 to 1,717 s each on 16 vCPUs (AMD EPYC, Intel Xeon).", "r²SCAN response to a field in VASP, 4 runs (100 atoms): 1,202 to 1,929 s each on 16 vCPUs (Intel Xeon).", "r²SCAN+rVV10 force constants in VASP, 4 runs (100 atoms): 598 to 947 s each on 16 vCPUs (AMD EPYC, Intel Xeon).", "r²SCAN+rVV10 elastic constants in VASP, 6 runs (100 atoms): 737 to 1,192 s each on 16 vCPUs (AMD EPYC, Intel Xeon).", "HSE06 levels in VASP, 4 runs (100 atoms): 155 to 187 s each on 16 vCPUs (AMD EPYC, Intel Xeon).", "r²SCAN optical spectrum in VASP, 4 runs (100 atoms): 410 to 1,682 s each on 16 vCPUs (AMD EPYC, Intel Xeon)."]}